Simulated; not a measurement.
{"formula": "Ba2Pd7ZnP3", "space_group": "I-4m2", "property": "Bader charges", "method": {"name": "r²SCAN, with Bader's analysis of the density", "program": "our DFT code", "known_error": "In our tests on over 100 crystals, our DFT code's and VASP's mean charges of an element differed by 0.01 e in the median, and by about 0.3 e at most, in perchlorates, where our DFT code's match a calculation with all the electrons."}, "notes": ["Sites are numbered by element in the order of the structure's list, and are given only where an element's atoms differ by 0.05 e or more.", "A Bader charge is not an oxidation state: in a salt it's usually smaller, and in an alloy it also counts how the atoms share the space.", "Our own script averages the atoms' charges, and gives any maximum of the density on a bond between two like atoms of a non-metal or metalloid to those atoms.", "Electrons between the atoms, as in an electride, count as an atom's unless the density has a maximum there."], "values": {"mean_charges_e": {"Ba": 1.29, "Pd": -0.23, "Zn": 0.52, "P": -0.48}, "charges_of_unlike_sites_e": {"Pd1": -0.17, "Pd2": -0.33, "Pd3": -0.2, "Pd4": -0.2, "P1": -0.6, "P2": -0.43}, "mean_basin_volumes_Å3": {"Ba": 23.0, "Pd": 18.5, "Zn": 12.1, "P": 18.0}}, "structure": {"cell": {"a": 4.29, "c": 26.22}, "sites": [["Ba", "4e", 0, 0, 0.3394], ["Pd", "2a", 0, 0, 0], ["Pd", "4e", 0, 0, 0.2063], ["Pd", "4f", 0, 0.5, 0.0631], ["Pd", "4f", 0, 0.5, 0.5635], ["Zn", "2b", 0, 0, 0.5], ["P", "2c", 0, 0.5, 0.25], ["P", "4e", 0, 0, 0.1089]], "relaxed_in": "r²SCAN", "starting_structure": "a calculated one, made by putting other elements into a structure from the Materials Project or the Crystallography Open Database and relaxing it with the learned potential PET-OMat"}, "ground_state": {"method": "r²SCAN", "program": "our DFT code", "energy_above_hull_meV_per_atom": 46, "magnetic_order": "none"}, "run_times": {"this_property": ["Our DFT code, r²SCAN single point with Bader charges (13 atoms, 400 k-points): 90 s on 4 vCPUs (Intel Xeon)."]}}